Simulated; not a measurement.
{"formula": "C13H9BrN2", "space_group": "P-1", "property": "band gap", "method": {"name": "HSE06, without phonons or spin–orbit coupling, but for the values that name the coupling", "program": "dft", "known_error": ""}, "values": {"band_gap_eV": 2.31, "gap_type": "direct", "valence_top_at": "Γ", "conduction_bottom_at": "Γ", "least_direct_gap_eV": 2.31, "band_gap_with_spin_orbit_eV": 2.31}, "structure": {"cell": {"a": 6.634, "b": 7.057, "c": 12.958, "alpha": 83.01, "beta": 79.05, "gamma": 65.37}, "sites": [["C", "2i", 0.0269, 0.0564, 0.2623], ["C", "2i", 0.0039, 0.7592, 0.911], ["C", "2i", 0.0165, 0.9326, 0.6211], ["C", "2i", 0.0423, 0.7608, 0.7996], ["C", "2i", 0.1386, 0.8577, 0.216], ["C", "2i", 0.1555, 0.5647, 0.7531], ["C", "2i", 0.213, 0.6785, 0.2765], ["C", "2i", 0.3278, 0.4681, 0.2419], ["C", "2i", 0.3795, 0.4233, 0.1347], ["C", "2i", 0.3939, 0.2957, 0.3146], ["C", "2i", 0.4463, 0.9453, 0.8239], ["C", "2i", 0.491, 0.2208, 0.1022], ["C", "2i", 0.504, 0.0925, 0.2827], ["H", "2i", 0.1421, -0.0061, 0.4099], ["H", "2i", 0.1019, 0.7731, 0.5957], ["H", "2i", 0.1188, 1.0188, 0.5863], ["H", "2i", 0.1577, 0.8553, 0.1311], ["H", "2i", 0.1854, 0.6905, 0.361], ["H", "2i", 0.3262, 0.5513, 0.0768], ["H", "2i", 0.3561, 0.1043, 0.8482], ["H", "2i", 0.447, 0.0376, 0.6603], ["H", "2i", 0.4726, 0.8087, 0.9809], ["N", "2i", 0.0292, 0.2417, -0.002], ["N", "2i", 0.2483, 0.4083, 0.7114], ["Br", "2i", 0.3371, 0.3325, 0.4625]], "relaxed_in": "r²SCAN+rVV10", "starting_structure": "a measured one from the Crystallography Open Database"}, "ground_state": {"method": "r²SCAN+rVV10", "program": "dft", "energy_above_hull_meV_per_atom": 334, "band_gap_eV": 1.73, "magnetic_order": "none"}, "notes_on_the_results": {"notes": ["Spin–orbit coupling doesn't change the gap in r²SCAN on this structure, and so is taken not to change HSE06's.", "The remaining notes are on the crystal's structure and ground state.", "Its volume ends 8% smaller than in the measured structure from which it began. The calculation leaves out thermal and zero-point expansion."]}, "run_times": {"this_property": ["HSE06 single point with band energies (50 atoms, 24 k-points, bands at 4 k-points): 42 s on 32 vCPUs (AMD EPYC).", "r²SCAN single point, 2 runs (50 atoms): 7 s (24 k-points) and 17 s (90 k-points) on 16 vCPUs (AMD EPYC).", "r²SCAN single point with band energies, 2 runs (50 atoms, 24 k-points): 11 s (bands at 17 k-points) and 23 s (bands at 86 k-points) on 16 vCPUs (AMD EPYC).", "r²SCAN+SOC single point with band energies (50 atoms, 24 k-points, with a search for the band edges over many further k-points): 23 s on 16 vCPUs (AMD EPYC).", "Together these used 44 vCPU-minutes.", "Of these, the runs added for a study of the band edges with spin–orbit coupling (methods run: r²SCAN, r²SCAN+SOC) used 22 vCPU-minutes.", "A calculation may also rest on runs that weren't added for it."]}}